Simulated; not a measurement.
{"formula": "Ta2Ni3S8", "space_group": "Pbam", "property": "point defect", "of": {"defect": "Cl on S's site", "site": ["S", "4h", 0.0788, 0.3604, 0.5]}, "method": {"name": "HSE06 supercell at one k-point, with the atoms held where r²SCAN left them after a search in PBEsol, and corrected for its size", "program": "VASP 6.6.1, with our DFT code for the band gap and the permittivities, and pydefect 0.10.1 for the correction"}, "notes": ["VASP then ran HSE06 on three of the defect's structures and on the perfect cell, with the atoms held. Those are the states that were stable in r²SCAN or might become so, and the hybrid hasn't tested any other charge. The valence-band top is the perfect cell's highest level, moved by r²SCAN's step from its k-point to the true top, and the gap of 1.1 eV is HSE06's by our DFT code. These values leave out spin–orbit coupling, which hardly changes the ground state's gap.", "Only the nearest neighbours are listed, so longer bonds may be left out."], "caution": "Some of these results are doubtful; see the notes after them.", "structure": {"cell": {"a": 10.36, "b": 14.264, "c": 3.327}, "sites": [["Ni", "2a", 0, 0, 0], ["Ni", "4g", 0.1484, 0.2681, 0], ["Ta", "4h", 0.1888, 0.8742, 0.5], ["S", "4g", 0.015, 0.8455, 0], ["S", "4g", 0.2122, -0.0002, 0], ["S", "4h", 0.0788, 0.3604, 0.5], ["S", "4h", 0.2321, 0.7086, 0.5]], "relaxed_in": "r²SCAN", "starting_structure": "a measured one from the Crystallography Open Database"}, "values": {"host_band_gap_eV": 1.09, "stable_charges": [1, 0], "further_charges_may_be_stable": true, "transition_levels": [{"charges": "+1/0", "above_valence_band_eV": 0.62, "below_conduction_band_eV": 0.46}]}, "ground_state": {"method": "r²SCAN", "program": "our DFT code", "energy_above_hull_meV_per_atom": 0, "magnetic_order": "none"}, "notes_on_the_results": {"notes": ["Charges from +1 to −1 were calculated, in a supercell of 78 atoms whose images lie 10.0 Å apart. There, at one mean-value k-point, away from Γ, VASP relaxed twelve defect structures with PBEsol, and then, with r²SCAN, the best at each charge that the defect held. A relaxation stops, often at its first step in the second functional, once it is predicted to gain under 4 meV more in the first or 8 meV in the second, and that gain is counted. One that runs out of steps may have up to 50 meV left. The size correction (after Kumagai and Oba) uses a static permittivity of 12.1 to 17.7 by axis. Of three sites it is on the one that is lowest at a charge of +1, by 0.03 and 0.57 eV in PBEsol. Its other charges were started only there, and on another site its levels may differ. Of the four sites that S has, only three were calculated.", "As the Fermi level rises through the gap, the defect's charge goes from +1 to 0. (+1/0) lies 0.62 eV above the valence-band top and 0.46 eV below the conduction-band bottom. No negative state was found to be stable in the gap (but no starting structure put a second electron into the first one's distortion).", "Counting from the valence-band top, the study from r²SCAN's energies, in the same gap, has (+1/0) at 0.65 eV. That study's energy at a charge of 0 isn't plain r²SCAN's, whose self-interaction tends to spread a carrier. The trapped electron's energy is taken from its orbital, as calculated in the same structure without that carrier. Not all of that study's levels are settled.", "At a charge of +1, it has 2 Ni at 2.32 Å and 1 Ta at 2.51 Å, where S had 2 Ni at 2.24 Å and 1 Ta at 2.42 Å. At a charge of 0, with one unpaired electron and 71% of the atoms' spin on two Ni, it has 2 Ni at 2.41 Å and 1 Ta at 2.53 Å, where S had 2 Ni at 2.24 Å and 1 Ta at 2.42 Å.", "With self-interaction taken out, the study in r²SCAN traps an electron 0.43 eV from the conduction-band bottom, at a charge of 0. Methods can differ by half an eV or more on such a carrier, even on one structure.", "At a charge of −1 the extra electrons spread widely from each of the search's usual starting structures that settled in PBEsol, whose conduction band lies too low. So four distorted starting structures were relaxed again at a k-point where that band lies 0.37 eV higher. None gave a settled structure with those electrons localised in the gap. A DX centre isn't ruled out.", "The remaining notes are on the crystal's structure and ground state.", "At its size, the gap in r²SCAN is typically 20 to 40% too narrow, by our tests, and can be under half the real one."], "on_the_method": {"known_error": "Twenty donors' levels were 0.13 eV from measured ones on average, but the eight deeper than 0.1 eV were 0.3 off and the worst 1.2."}}, "run_times": {"this_property": ["Our DFT code, HSE06 single point with band energies (26 atoms, 32 k-points, bands at 6 k-points): 5.5 min on 32 vCPUs (AMD EPYC).", "Our DFT code, HSE06 single point (26 atoms, 32 k-points): 3.2 min on 32 vCPUs (AMD EPYC).", "Our DFT code, r²SCAN single point with band energies (26 atoms, 40 k-points, bands at 4 k-points): 34 s on 4 vCPUs (AMD EPYC).", "Our DFT code, r²SCAN DFPT Γ-point phonons, permittivity and Born charges with their ground state (26 atoms, 60 k-points, 144-point k-mesh for the density and further k-points of its own for the field's response): 17 s on one H100 GPU.", "pydefect, finite-size charge corrections, 18 runs: 2 to 7 s each on 4 vCPUs (AMD EPYC), summing to 55 s.", "Its runs, timed or not, include those on the perfect crystal, and the semilocal search for the defect's structures."]}}